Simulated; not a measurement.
{"formula": "Sr3Mg2Cu2As4", "space_group": "P-3m1", "property": "point defect", "of": {"defect": "As vacancy", "site": ["As", "2d", "1/3", "2/3", 0.6113]}, "method": {"name": "HSE06 supercell at one k-point, with the atoms held where r²SCAN left them after a search in PBEsol, and corrected for its size", "program": "VASP 6.6.1, with our DFT code for the band gap and the permittivities, our DFT code for the step to the valence-band top, and pydefect 0.10.1 for the correction", "known_error": "Seven anion vacancies' levels were 0.5 eV from measured ones on average. Any check of this hybrid's levels against measurement, here or in the notes, used r²SCAN's step from the supercell's highest filled level to the valence-band top. None was repeated with the hybrid's own step, which is used here. That step is calculated in our DFT code, and is taken to be the same in VASP."}, "caution": "Some of these results are doubtful; see the notes after them.", "structure": {"cell": {"a": 4.317, "c": 15.979}, "sites": [["Sr", "1a", 0, 0, 0], ["Sr", "2c", 0, 0, 0.265], ["Mg", "2d", "1/3", "2/3", 0.4405], ["Cu", "2d", "1/3", "2/3", 0.867], ["As", "2d", "1/3", "2/3", 0.1325], ["As", "2d", "1/3", "2/3", 0.6113]], "relaxed_in": "r²SCAN", "starting_structure": "a calculated one from the Alexandria database"}, "values": {"host_band_gap_eV": 1.0, "stable_charges": [1, 0], "transition_levels": [{"charges": "+1/0", "above_valence_band_eV": null, "below_conduction_band_eV": null}]}, "ground_state": {"method": "r²SCAN", "program": "our DFT code", "energy_above_hull_meV_per_atom": 7, "magnetic_order": "none"}, "notes_on_the_results": {"notes": ["Charges from +3 to −1 were calculated, in a supercell of 77 atoms whose images lie 11.4 Å apart. There, at one mean-value k-point, away from Γ, VASP relaxed ten defect structures with PBEsol, and then, with r²SCAN, the best at each charge that the defect held. A relaxation stops, often at its first step in the second functional, once it is predicted to gain under 4 meV more in the first or 8 meV in the second, and that gain is counted. One that runs out of steps may have up to 50 meV left. The size correction (after Kumagai and Oba) uses a static permittivity of 15.8 to 16.1 by axis. Of two sites it is on the one that is lowest at a charge of +3, by 1.01 eV in PBEsol. Its other charges were started only there, and on another site its levels may differ.", "VASP then ran HSE06 on three of the defect's structures and on the perfect cell, with the atoms held. Those are the states that were stable in r²SCAN or might become so, and the hybrid hasn't tested any other charge. The valence-band top is the perfect cell's highest level, moved by HSE06's own step from its k-point to the true top, and the gap of 1.0 eV is HSE06's by our DFT code. The step from the perfect cell's highest filled level to the valence-band top is 0.43 eV, by two HSE06 runs in our DFT code on r²SCAN's structures: the perfect supercell at its one k-point, and the crystal's own cell on a k-mesh. Having only one k-point shifts that level, usually downwards through the exact exchange, and counting the step from it cancels that error.", "A carrier that is widely spread in r²SCAN isn't shown to be localised in the hybrid. In so small a cell its exchange with itself and the size correction then make its level too deep, so that isn't settled.", "As the Fermi level rises through the gap, the defect's charge goes from +1 to 0. (+1/0) isn't settled, and came out 0.76 eV above the valence-band top and 0.24 eV below the conduction-band bottom. No negative state was found to be stable in the gap (though the crossing (0/−1) lies only 0.15 eV inside the conduction band).", "Counting from the valence-band top, the study from r²SCAN's energies, in the same gap, has (+1/0) at 0.86 eV.", "At a charge of +1, its 4 nearest Mg (at first 2.63 to 2.73 Å away) move by up to 0.1 Å outwards and 0.1 Å inwards, and its 3 nearest Sr (at first 3.18 Å away) move about 0.1 Å outwards. At a charge of 0, with one unpaired electron and 53% of the atoms' spin on one Cu and three Sr, its 4 nearest Mg (at first 2.63 to 2.73 Å away) move by up to 0.1 Å outwards and 0.2 Å inwards, and its 3 nearest Sr (at first 3.18 Å away) move about 0.05 Å outwards.", "The remaining notes are on the crystal's structure and ground state.", "At its size, the gap in r²SCAN is typically 20 to 40% too narrow, by our tests, and can be under half the real one."]}, "run_times": {"this_property": ["Our DFT code, r²SCAN single point (11 atoms, 54 k-points): 9 s on 4 vCPUs (AMD EPYC).", "Our DFT code, HSE06 single point with band energies, 2 runs (11 atoms, 98 k-points, bands at 1 k-point): 71 to 73 s each on 16 vCPUs (AMD EPYC).", "Our DFT code, r²SCAN single point with band energies (11 atoms, 98 k-points, bands at 4 k-points): 9 s on 4 vCPUs (AMD EPYC).", "Our DFT code, r²SCAN DFPT Γ-point phonons, permittivity and Born charges with their ground state (11 atoms, 98 k-points, 242-point k-mesh for the density and further k-points of its own for the field's response): 2.4 min on 16 vCPUs (AMD EPYC).", "pydefect, finite-size charge corrections, 12 runs: 3 s each on 4 vCPUs (AMD EPYC), summing to 36 s.", "Our DFT code, HSE06 single point of the perfect supercell for the step to the valence-band top (77 atoms, 1 k-point): 96 s on 16 vCPUs (Intel Xeon).", "Our DFT code, HSE06 single point with band edges for the step to the valence-band top (11 atoms, 98 k-points): 85 s on 16 vCPUs (Intel Xeon).", "Its runs, timed or not, include those on the perfect crystal, and the semilocal search for the defect's structures."]}}